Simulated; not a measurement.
{"material": "amorphous Hf₀.₇Nb₀.₃O₁.₅₆N₀.₃₉ on SiGe₃", "family": "amorphous insulators on silicon, germanium and other cubic channels", "design": {"channel": "SiGe3", "host": "Hf", "guest": "Nb", "share": 0.3, "nitrogen": 0.2}, "what": "one periodic stack of amorphous Hf₀.₇Nb₀.₃O₁.₅₆N₀.₃₉ and SiGe₃(001), with two interfaces", "formula": "Hf28Nb12Ge64N18O75Si24", "method": "A stack is periodic, with two abrupt interfaces on SiGe₃(001), and has no native oxide, interlayer, hydrogen or fixed charge. The insulator has just enough extra anions to take the electrons of the faces' cut bonds. The channel is an unstrained, ordered cell of eight atoms, and not a random alloy. The insulator was melted and quenched between the faces by the learned potential PET-MAD, with every mass set to 25 u, under restraints that keep the channel whole, its back bonds free of anions, the anions apart and the film unpolarised. Then r²SCAN relaxed it for up to about eight steps at one k-point, with the channel's inner planes held, and lined up the two sides by the potentials at their atoms. The insulator's edges are medians over 6 cells of the glass alone, which PET-MAD quenched and r²SCAN relaxed. They are from PBE0 with 1/ε∞ of exact exchange, in one snapshot of PET-MAD's zero-point and 300 K vibrations. The channel's edges are HSE06's at r²SCAN's lattice, with the valence edge raised as spin–orbit coupling raises r²SCAN's. The code is our DFT code, but for the channel's lattice and spin–orbit shift and the glass's ε∞, which are VASP's.", "check_against_measurements": {"summary": "This method failed its check, against internal photoemission from one group on 12 channels and photoemission from seven groups on silicon. Between channels, a change in the insulator's conduction edge over the channel's valence edge was 0.68 eV off (root mean square), where 0.5 was allowed and predicting no change gives 0.70. A change of insulator was 0.69 eV off for electrons, against 0.64, and 0.87 for holes, against 0.92. Without silica, both were about twice as far off as predicting no change. Against internal photoemission, the conduction edges of insulators other than silica lay 0.5 eV too low on silicon, on average, and 0.5 eV too high on germanium. Barriers for holes were 0.7 eV too high on average, and Al₂O₃'s and HfO₂'s on silicon 0.9 to 2.3 eV too high. Nine of the alloy channels weren't compared, SiGe among them. The channel's gap, which the barrier for electrons subtracts, is unchecked, as are the density, the permittivity and the bonds.", "properties": {}}, "caveats": ["The potential feels no long-range field, and it sets where the ions near the interface end up, and so the interface's dipole. Melting eight pairs again in r²SCAN moved their mean barriers by up to 0.7 eV, and the standard errors leave that out.", "A stack has a gap if r²SCAN gives it over 0.3 eV at its one k-point. The others are averaged in, and the mean is unsound if they are the majority.", "By our own rule, a cell is partly crystallised if its cations' strongest Bragg peak is over half a perfect crystal's. Glassy ones have 0.15 to 0.4 of it, and some lie between.", "The hybrid's gaps of these glasses can miss those of real films by about 2 eV either way. Silica's is 9.9 eV against a measured 8.9 (Afanas'ev and Stesmans, 2000)."], "this_stack": {"electron_barrier_ev": 1.119, "hole_barrier_ev": 2.171, "r2scan_gap_at_one_k_point_ev": 1.133}, "mean_of_all_stacks": {"electron_barrier_ev": 0.993, "hole_barrier_ev": 2.296, "percent_with_a_gap": 100.0}, "partly_crystallised": false, "strongest_bragg_peak_of_the_cations": 0.208, "mean_atom_of_the_channel_faces": {"bonds_to_insulator_anions": 2.0, "bonds_to_insulator_cations": 0.0, "bonds_along_the_face": 0.0, "share_with_under_four_bonds": 0.0}, "largest_force_left_ev_angstrom": 0.077, "quench_ps": 13.8, "structure_from_learned_potential": {"lattice_angstrom": [[11.229, 0.0, 0.0], [0.0, 11.229, 0.0], [0.0, 0.0, 30.391]], "sites_fractional": [["Ge", 0.0424, 0.0205, 0.4567], ["Ge", 0.239, 0.2368, 0.4546], ["Ge", 0.0226, 0.5089, 0.4631], ["Ge", 0.2254, 0.7392, 0.4613], ["Ge", 0.5115, 0.0204, 0.4646], ["Ge", 0.7442, 0.2004, 0.4683], ["Ge", 0.5201, 0.5054, 0.4666], ["Ge", 0.7244, 0.7383, 0.4631], ["Ge", 0.3791, 0.1218, 0.4128], ["Ge", 0.3743, 0.6192, 0.4201], ["Ge", 0.8742, 0.1096, 0.4136], ["Ge", 0.8709, 0.6196, 0.4198], ["Si", 0.1239, 0.3756, 0.4127], ["Si", 0.1353, 0.8757, 0.4104], ["Si", 0.6398, 0.3641, 0.4223], ["Si", 0.6126, 0.8731, 0.4163], ["Si", 0.2546, 0.0002, 0.3677], ["Si", 0.2505, 0.4987, 0.3706], ["Si", 0.7438, 0.9897, 0.3698], ["Si", 0.7483, 0.495, 0.373], ["Ge", 0.9957, 0.2487, 0.3699], ["Ge", 0.9965, 0.7496, 0.3713], ["Ge", 0.5071, 0.2555, 0.3717], ["Ge", 0.4946, 0.7471, 0.3708], ["Ge", 0.1264, 0.1236, 0.3233], ["Ge", 0.3736, 0.3764, 0.3233], ["Ge", 0.1264, 0.6236, 0.3233], ["Ge", 0.3736, 0.8764, 0.3233], ["Ge", 0.6264, 0.1236, 0.3233], ["Ge", 0.8736, 0.3764, 0.3233], ["Ge", 0.6264, 0.6236, 0.3233], ["Ge", 0.8736, 0.8764, 0.3233], ["Ge", 0.0014, 0.9986, 0.2761], ["Ge", 0.2486, 0.2514, 0.2761], ["Ge", 0.0014, 0.4986, 0.2761], ["Ge", 0.2486, 0.7514, 0.2761], ["Ge", 0.5014, 0.9986, 0.2761], ["Ge", 0.7486, 0.2514, 0.2761], ["Ge", 0.5014, 0.4986, 0.2761], ["Ge", 0.7486, 0.7514, 0.2761], ["Ge", 0.3736, 0.1236, 0.2299], ["Ge", 0.3736, 0.6236, 0.2299], ["Ge", 0.8736, 0.1236, 0.2299], ["Ge", 0.8736, 0.6236, 0.2299], ["Si", 0.1264, 0.3764, 0.2299], ["Si", 0.1264, 0.8764, 0.2299], ["Si", 0.6264, 0.3764, 0.2299], ["Si", 0.6264, 0.8764, 0.2299], ["Si", 0.2486, 0.9986, 0.1847], ["Si", 0.2486, 0.4986, 0.1847], ["Si", 0.7486, 0.9986, 0.1847], ["Si", 0.7486, 0.4986, 0.1847], ["Ge", 0.0014, 0.2514, 0.1847], ["Ge", 0.0014, 0.7514, 0.1847], ["Ge", 0.5014, 0.2514, 0.1847], ["Ge", 0.5014, 0.7514, 0.1847], ["Ge", 0.1264, 0.1236, 0.1386], ["Ge", 0.3736, 0.3764, 0.1386], ["Ge", 0.1264, 0.6236, 0.1386], ["Ge", 0.3736, 0.8764, 0.1386], ["Ge", 0.6264, 0.1236, 0.1386], ["Ge", 0.8736, 0.3764, 0.1386], ["Ge", 0.6264, 0.6236, 0.1386], ["Ge", 0.8736, 0.8764, 0.1386], ["Ge", 0.0016, 0.0061, 0.087], ["Ge", 0.2484, 0.2464, 0.091], ["Ge", 0.9996, 0.5017, 0.0907], ["Ge", 0.2431, 0.7546, 0.09], ["Ge", 0.5004, 0.0022, 0.0913], ["Ge", 0.7505, 0.252, 0.0873], ["Ge", 0.5043, 0.5026, 0.0902], ["Ge", 0.7485, 0.7489, 0.0925], ["Ge", 0.3748, 0.123, 0.0433], ["Ge", 0.3664, 0.6217, 0.0454], ["Ge", 0.8733, 0.1283, 0.0354], ["Ge", 0.8682, 0.625, 0.0447], ["Si", 0.1246, 0.3734, 0.0472], ["Si", 0.1332, 0.8859, 0.0406], ["Si", 0.6374, 0.3921, 0.042], ["Si", 0.6268, 0.8751, 0.0487], ["Si", 0.286, 0.9795, 0.9937], ["Si", 0.2674, 0.4704, 0.0043], ["Si", 0.7517, 0.9752, 0.9976], ["Si", 0.7775, 0.4936, 0.9909], ["Ge", 0.9939, 0.2851, 0.9902], ["Ge", 0.9706, 0.7791, 0.0027], ["Ge", 0.4894, 0.2777, 0.0037], ["Ge", 0.4826, 0.7679, 0.0037], ["Nb", 0.5289, 0.798, 0.8078], ["Hf", 0.4499, 0.3369, 0.7496], ["O", 0.7028, 0.2762, 0.6331], ["O", 0.3965, 0.4482, 0.6167], ["O", 0.8801, 0.3973, 0.9779], ["O", 0.2407, 0.5212, 0.5624], ["O", 0.1652, 0.9846, 0.595], ["O", 0.1285, 0.5026, 0.6387], ["O", 0.1148, 0.6329, 0.4742], ["N", 0.4335, 0.9638, 0.8037], ["O", 0.5191, 0.4781, 0.6985], ["O", 0.8882, 0.395, 0.8113], ["O", 0.08, 0.2704, 0.6672], ["O", 0.0977, 0.7755, 0.6967], ["O", 0.6375, 0.8437, 0.8856], ["O", 0.6741, 0.0228, 0.6628], ["N", 0.6753, 0.0076, 0.9489], ["O", 0.9328, 0.1281, 0.5997], ["Nb", 0.4971, 0.6497, 0.7012], ["Nb", 0.5366, 0.9181, 0.9272], ["Hf", 0.0784, 0.4429, 0.5748], ["O", 0.657, 0.6702, 0.8316], ["Hf", 0.339, 0.3613, 0.5574], ["O", 0.2971, 0.5392, 0.8779], ["Hf", 0.8044, 0.4371, 0.649], ["O", 0.0065, 0.9483, 0.5081], ["O", 0.7801, 0.6142, 0.562], ["O", 0.3073, 0.3506, 0.7127], ["O", 0.4082, 0.4343, 0.8042], ["O", 0.7207, 0.071, 0.5787], ["Hf", 0.5301, 0.3541, 0.6434], ["O", 0.5398, 0.6774, 0.5743], ["Hf", 0.033, 0.1494, 0.7157], ["O", 0.8883, 0.8367, 0.6617], ["O", 0.3723, 0.38, 0.9888], ["Hf", 0.1093, 0.8428, 0.5569], ["Hf", 0.8346, 0.99, 0.5305], ["O", 0.8695, 0.6044, 0.6544], ["N", 0.3067, 0.8864, 0.7125], ["Hf", 0.8172, 0.7448, 0.81], ["N", 0.4159, 0.712, 0.6509], ["O", 0.5375, 0.2454, 0.6966], ["N", 0.0162, 0.4936, 0.8855], ["Hf", 0.6369, 0.1823, 0.9012], ["O", 0.3842, 0.1948, 0.7821], ["O", 0.7339, 0.5659, 0.9476], ["O", 0.7676, 0.2981, 0.8994], ["Hf", 0.998, 0.6694, 0.893], ["O", 0.5555, 0.7377, 0.9501], ["N", 0.4046, 0.895, 0.9751], ["Hf", 0.7108, 0.1728, 0.6995], ["O", 0.0149, 0.6947, 0.5697], ["O", 0.4867, 0.4717, 0.5236], ["O", 0.7015, 0.38, 0.547], ["N", 0.6306, 0.102, 0.4941], ["Hf", 0.9311, 0.6998, 0.7109], ["O", 0.8862, 0.8976, 0.8377], ["Hf", 0.8669, 0.73, 0.6026], ["O", 0.6353, 0.6139, 0.489], ["O", 0.0034, 0.4482, 0.5155], ["Nb", 0.6393, 0.5348, 0.5567], ["O", 0.6843, 0.8793, 0.7927], ["Nb", 0.2779, 0.6871, 0.8485], ["Nb", 0.5526, 0.7917, 0.6184], ["Hf", 0.151, 0.4193, 0.7004], ["O", 0.768, 0.8441, 0.5033], ["N", 0.4268, 0.7576, 0.8576], ["O", 0.9752, 0.9899, 0.9168], ["Nb", 0.4425, 0.3985, 0.8624], ["O", 0.1224, 0.0459, 0.6715], ["O", 0.6257, 0.389, 0.7742], ["Hf", 0.0518, 0.4967, 0.8032], ["O", 0.7142, 0.8301, 0.6043], ["O", 0.9131, 0.3793, 0.6019], ["N", 0.8794, 0.0931, 0.6846], ["O", 0.9509, 0.1127, 0.7764], ["Hf", 0.103, 0.152, 0.6132], ["O", 0.8898, 0.815, 0.7551], ["Hf", 0.8195, 0.9212, 0.8995], ["O", 0.6441, 0.4913, 0.622], ["Nb", 0.2852, 0.9506, 0.7677], ["O", 0.4773, 0.0398, 0.8926], ["O", 0.8272, 0.731, 0.8888], ["O", 0.4923, 0.9417, 0.6018], ["O", 0.7991, 0.5976, 0.7538], ["O", 0.1943, 0.511, 0.9616], ["O", 0.2182, 0.0455, 0.954], ["Hf", 0.8073, 0.2464, 0.5715], ["O", 0.7001, 0.1289, 0.761], ["Hf", 0.1062, 0.1913, 0.8081], ["O", 0.214, 0.5873, 0.7987], ["O", 0.323, 0.3091, 0.4954], ["Hf", 0.7992, 0.0283, 0.7999], ["N", 0.4596, 0.7162, 0.7592], ["O", 0.1317, 0.3541, 0.8361], ["O", 0.232, 0.8106, 0.5127], ["Hf", 0.537, 0.0772, 0.5615], ["O", 0.2808, 0.5776, 0.6964], ["N", 0.0573, 0.2699, 0.933], ["Nb", 0.7767, 0.4319, 0.7636], ["O", 0.2079, 0.7619, 0.6104], ["O", 0.1561, 0.7517, 0.8811], ["O", 0.9688, 0.6494, 0.8223], ["Hf", 0.2815, 0.5972, 0.6248], ["Hf", 0.9275, 0.3308, 0.8801], ["O", 0.0814, 0.3087, 0.7524], ["O", 0.9169, 0.9054, 0.5824], ["Hf", 0.2083, 0.6852, 0.741], ["Nb", 0.6396, 0.6455, 0.9002], ["O", 0.4711, 0.2369, 0.5857], ["O", 0.4388, 0.9963, 0.5161], ["O", 0.3195, 0.314, 0.8931], ["N", 0.2274, 0.0976, 0.8496], ["N", 0.5484, 0.5164, 0.8905], ["Nb", 0.8256, 0.9898, 0.6403], ["O", 0.1388, 0.1315, 0.4783], ["O", 0.1696, 0.0763, 0.7571], ["N", 0.0566, 0.5632, 0.736], ["O", 0.5521, 0.2387, 0.9534], ["N", 0.5222, 0.2462, 0.8547], ["Hf", 0.1975, 0.8871, 0.6593], ["Hf", 0.179, 0.4176, 0.9064], ["O", 0.0139, 0.7073, 0.9553], ["O", 0.8458, 0.8721, 0.978], ["N", 0.8538, 0.1772, 0.5128], ["O", 0.7445, 0.064, 0.8623], ["O", 0.2188, 0.8121, 0.7936], ["N", 0.8083, 0.3541, 0.7094], ["Nb", 0.397, 0.1124, 0.8368], ["Hf", 0.1072, 0.0993, 0.9071], ["O", 0.628, 0.728, 0.6774], ["O", 0.9881, 0.1726, 0.8575], ["N", 0.1762, 0.289, 0.5772]]}, "structure_after_r2scan": {"lattice_angstrom": [[11.229, 0.0, 0.0], [0.0, 11.229, 0.0], [0.0, 0.0, 30.391]], "sites_fractional": [["Ge", 0.0381, 0.0228, 0.4561], ["Ge", 0.2376, 0.2358, 0.4547], ["Ge", 0.0206, 0.5107, 0.4619], ["Ge", 0.2212, 0.741, 0.4612], ["Ge", 0.5139, 0.0182, 0.4637], ["Ge", 0.7413, 0.2048, 0.4676], ["Ge", 0.5179, 0.5104, 0.4657], ["Ge", 0.7229, 0.7393, 0.4628], ["Ge", 0.3794, 0.1218, 0.4134], ["Ge", 0.3715, 0.6218, 0.4205], ["Ge", 0.8713, 0.1135, 0.4135], ["Ge", 0.8694, 0.6212, 0.42], ["Si", 0.1243, 0.3761, 0.4134], ["Si", 0.1332, 0.8781, 0.4107], ["Si", 0.6358, 0.3671, 0.4228], ["Si", 0.6123, 0.8708, 0.4161], ["Si", 0.2549, 0.0003, 0.3676], ["Si", 0.2498, 0.4987, 0.3704], ["Si", 0.744, 0.9899, 0.3696], ["Si", 0.7476, 0.4959, 0.3726], ["Ge", 0.9972, 0.2494, 0.3695], ["Ge", 0.9966, 0.7498, 0.371], ["Ge", 0.5064, 0.2555, 0.3712], ["Ge", 0.494, 0.7466, 0.3702], ["Ge", 0.1264, 0.1236, 0.3233], ["Ge", 0.3736, 0.3764, 0.3233], ["Ge", 0.1264, 0.6236, 0.3233], ["Ge", 0.3736, 0.8764, 0.3233], ["Ge", 0.6264, 0.1236, 0.3233], ["Ge", 0.8736, 0.3764, 0.3233], ["Ge", 0.6264, 0.6236, 0.3233], ["Ge", 0.8736, 0.8764, 0.3233], ["Ge", 0.0014, 0.9986, 0.2761], ["Ge", 0.2486, 0.2514, 0.2761], ["Ge", 0.0014, 0.4986, 0.2761], ["Ge", 0.2486, 0.7514, 0.2761], ["Ge", 0.5014, 0.9986, 0.2761], ["Ge", 0.7486, 0.2514, 0.2761], ["Ge", 0.5014, 0.4986, 0.2761], ["Ge", 0.7486, 0.7514, 0.2761], ["Ge", 0.3736, 0.1236, 0.2299], ["Ge", 0.3736, 0.6236, 0.2299], ["Ge", 0.8736, 0.1236, 0.2299], ["Ge", 0.8736, 0.6236, 0.2299], ["Si", 0.1264, 0.3764, 0.2299], ["Si", 0.1264, 0.8764, 0.2299], ["Si", 0.6264, 0.3764, 0.2299], ["Si", 0.6264, 0.8764, 0.2299], ["Si", 0.2486, 0.9986, 0.1847], ["Si", 0.2486, 0.4986, 0.1847], ["Si", 0.7486, 0.9986, 0.1847], ["Si", 0.7486, 0.4986, 0.1847], ["Ge", 0.0014, 0.2514, 0.1847], ["Ge", 0.0014, 0.7514, 0.1847], ["Ge", 0.5014, 0.2514, 0.1847], ["Ge", 0.5014, 0.7514, 0.1847], ["Ge", 0.1264, 0.1236, 0.1386], ["Ge", 0.3736, 0.3764, 0.1386], ["Ge", 0.1264, 0.6236, 0.1386], ["Ge", 0.3736, 0.8764, 0.1386], ["Ge", 0.6264, 0.1236, 0.1386], ["Ge", 0.8736, 0.3764, 0.1386], ["Ge", 0.6264, 0.6236, 0.1386], ["Ge", 0.8736, 0.8764, 0.1386], ["Ge", 0.0012, 0.0061, 0.0872], ["Ge", 0.2482, 0.2466, 0.0914], ["Ge", 0.9993, 0.5019, 0.0912], ["Ge", 0.2428, 0.7542, 0.0903], ["Ge", 0.4995, 0.0021, 0.0918], ["Ge", 0.7508, 0.2524, 0.0878], ["Ge", 0.5037, 0.503, 0.0904], ["Ge", 0.748, 0.7494, 0.0928], ["Ge", 0.3747, 0.1236, 0.0434], ["Ge", 0.3657, 0.6218, 0.045], ["Ge", 0.8721, 0.1283, 0.0351], ["Ge", 0.8691, 0.6264, 0.0449], ["Si", 0.1244, 0.3739, 0.0476], ["Si", 0.1325, 0.8854, 0.0406], ["Si", 0.6366, 0.3912, 0.0425], ["Si", 0.6257, 0.8753, 0.0487], ["Si", 0.2834, 0.9819, 0.9946], ["Si", 0.2677, 0.469, 0.0047], ["Si", 0.7506, 0.9745, 0.9979], ["Si", 0.7761, 0.4943, 0.9928], ["Ge", 0.993, 0.287, 0.9908], ["Ge", 0.9715, 0.7787, 0.0024], ["Ge", 0.4907, 0.2767, 0.0041], ["Ge", 0.4806, 0.7696, 0.0045], ["Nb", 0.5214, 0.8029, 0.8077], ["Hf", 0.4432, 0.344, 0.75], ["O", 0.6958, 0.2827, 0.6337], ["O", 0.3901, 0.4541, 0.6163], ["O", 0.8797, 0.3996, 0.9795], ["O", 0.2327, 0.5245, 0.5616], ["O", 0.1553, 0.9887, 0.5946], ["O", 0.1221, 0.508, 0.6386], ["O", 0.11, 0.636, 0.474], ["N", 0.4303, 0.9725, 0.8024], ["O", 0.5092, 0.4841, 0.699], ["O", 0.882, 0.3965, 0.8114], ["O", 0.0733, 0.2748, 0.6672], ["O", 0.0899, 0.7811, 0.6974], ["O", 0.634, 0.8443, 0.887], ["O", 0.6666, 0.0306, 0.663], ["N", 0.675, 0.0077, 0.949], ["O", 0.9257, 0.1353, 0.5994], ["Nb", 0.4796, 0.6533, 0.701], ["Nb", 0.5324, 0.9211, 0.9278], ["Hf", 0.0702, 0.4473, 0.5741], ["O", 0.6491, 0.6734, 0.8327], ["Hf", 0.3315, 0.3645, 0.5575], ["O", 0.2965, 0.5439, 0.8782], ["Hf", 0.7964, 0.4438, 0.6488], ["O", 0.9964, 0.9525, 0.5075], ["O", 0.7699, 0.6181, 0.5619], ["O", 0.3004, 0.3582, 0.7131], ["O", 0.4094, 0.4427, 0.8048], ["O", 0.712, 0.0767, 0.5784], ["Hf", 0.5218, 0.3572, 0.6432], ["O", 0.5311, 0.6826, 0.575], ["Hf", 0.0275, 0.1531, 0.7157], ["O", 0.883, 0.8428, 0.6611], ["O", 0.3723, 0.3782, 0.9897], ["Hf", 0.0995, 0.8483, 0.5558], ["Hf", 0.8228, 0.9972, 0.5283], ["O", 0.8591, 0.6119, 0.654], ["N", 0.303, 0.8957, 0.7107], ["Hf", 0.8085, 0.7423, 0.8093], ["N", 0.4028, 0.7208, 0.6499], ["O", 0.5313, 0.2522, 0.6976], ["N", 0.0145, 0.4947, 0.8851], ["Hf", 0.637, 0.182, 0.901], ["O", 0.3717, 0.2058, 0.784], ["O", 0.7307, 0.5672, 0.9499], ["O", 0.7686, 0.2967, 0.9007], ["Hf", 0.9934, 0.6695, 0.892], ["O", 0.5491, 0.7384, 0.9502], ["N", 0.4032, 0.8976, 0.9762], ["Hf", 0.7047, 0.1777, 0.7003], ["O", 0.0031, 0.702, 0.5685], ["O", 0.4794, 0.4785, 0.5223], ["O", 0.6906, 0.3844, 0.548], ["N", 0.6355, 0.0963, 0.4933], ["Hf", 0.9218, 0.7086, 0.7099], ["O", 0.8812, 0.8929, 0.838], ["Hf", 0.8559, 0.7367, 0.6015], ["O", 0.6312, 0.6176, 0.4888], ["O", 0.9988, 0.4506, 0.5145], ["Nb", 0.6286, 0.5399, 0.5569], ["O", 0.6774, 0.8797, 0.7934], ["Nb", 0.2737, 0.6892, 0.8479], ["Nb", 0.5404, 0.7977, 0.6192], ["Hf", 0.1429, 0.4227, 0.6999], ["O", 0.7632, 0.843, 0.5042], ["N", 0.4198, 0.7674, 0.8576], ["O", 0.9711, 0.9887, 0.9168], ["Nb", 0.4448, 0.4012, 0.8626], ["O", 0.1175, 0.051, 0.6714], ["O", 0.6218, 0.3903, 0.7735], ["Hf", 0.0465, 0.496, 0.8029], ["O", 0.7029, 0.8352, 0.6059], ["O", 0.9056, 0.3868, 0.6018], ["N", 0.8735, 0.0987, 0.6841], ["O", 0.9492, 0.1128, 0.7766], ["Hf", 0.0952, 0.1559, 0.613], ["O", 0.8791, 0.8229, 0.7547], ["Hf", 0.8153, 0.9206, 0.8995], ["O", 0.6336, 0.4966, 0.6225], ["Nb", 0.2818, 0.9543, 0.7664], ["O", 0.4758, 0.0419, 0.8923], ["O", 0.821, 0.7271, 0.8893], ["O", 0.4826, 0.9496, 0.6022], ["O", 0.7916, 0.6036, 0.7538], ["O", 0.1949, 0.5084, 0.9616], ["O", 0.2147, 0.0457, 0.9545], ["Hf", 0.7994, 0.2524, 0.5719], ["O", 0.6985, 0.1264, 0.7609], ["Hf", 0.1071, 0.1919, 0.8083], ["O", 0.206, 0.5884, 0.799], ["O", 0.3206, 0.3049, 0.4967], ["Hf", 0.7994, 0.0245, 0.7991], ["N", 0.4483, 0.7197, 0.7605], ["O", 0.1277, 0.355, 0.8368], ["O", 0.224, 0.8137, 0.5127], ["Hf", 0.5295, 0.0809, 0.5614], ["O", 0.2766, 0.5864, 0.6966], ["N", 0.0545, 0.2702, 0.9334], ["Nb", 0.772, 0.4363, 0.7634], ["O", 0.1945, 0.7648, 0.6098], ["O", 0.1505, 0.7537, 0.8793], ["O", 0.9607, 0.6484, 0.8218], ["Hf", 0.2723, 0.6023, 0.6232], ["Hf", 0.9268, 0.3298, 0.8801], ["O", 0.0763, 0.3139, 0.7529], ["O", 0.9027, 0.913, 0.5817], ["Hf", 0.197, 0.6872, 0.7414], ["Nb", 0.6384, 0.6485, 0.9021], ["O", 0.4629, 0.2403, 0.5866], ["O", 0.4368, 0.0002, 0.5149], ["O", 0.3203, 0.3172, 0.8925], ["N", 0.2251, 0.0997, 0.8509], ["N", 0.5484, 0.518, 0.8918], ["Nb", 0.8173, 0.996, 0.6397], ["O", 0.1342, 0.133, 0.4784], ["O", 0.1669, 0.0802, 0.7566], ["N", 0.0488, 0.5669, 0.7357], ["O", 0.5509, 0.2382, 0.9531], ["N", 0.5243, 0.2491, 0.8541], ["Hf", 0.1901, 0.8911, 0.6588], ["Hf", 0.1794, 0.4205, 0.9055], ["O", 0.0111, 0.7079, 0.9542], ["O", 0.8446, 0.8713, 0.9789], ["N", 0.8479, 0.1854, 0.5133], ["O", 0.7445, 0.0635, 0.8617], ["O", 0.2133, 0.8159, 0.7922], ["N", 0.8038, 0.3599, 0.709], ["Nb", 0.3941, 0.1179, 0.837], ["Hf", 0.1027, 0.0988, 0.9075], ["O", 0.6118, 0.7324, 0.6781], ["O", 0.988, 0.1725, 0.8573], ["N", 0.1686, 0.2943, 0.5776]]}, "definitions": "The barrier for holes is the channel's valence edge less the insulator's, and that for electrons is the insulator's conduction edge less the channel's. By our own rule, the glass's valence edge passes over one filled level for every 20 anions, which in oxides usually puts it 0.2 to 0.7 eV under the highest, and with nitrogen can put it further. Its conduction edge passes over up to as many empty levels that are spread over fewer than ten atoms.", "run_times": ["r²SCAN and HSE06 on the channel's crystal in our DFT code (8 atoms): 227 s on 16 vCPUs (AMD EPYC).", "melt, quench and vibrations of the glass with PET-MAD, 6 runs (100 atoms): 852 to 2,712 s each on 4 vCPUs (AMD EPYC, Intel Xeon).", "r²SCAN relaxation of the glass in our DFT code, 6 runs (100 atoms): 165 to 1,984 s each on 16 vCPUs (AMD EPYC, Intel Xeon).", "levels of the glass in our DFT code, once with HSE06 and twice with dielectric-dependent PBE0, 6 runs (100 atoms): 348 to 822 s each on 16 vCPUs (AMD EPYC, Intel Xeon).", "melt and quench of the insulator on the channel with PET-MAD, 10 runs (221 atoms): 824 to 1,153 s each on 16 vCPUs (AMD EPYC, Intel Xeon).", "r²SCAN relaxation of the stack in our DFT code, 10 runs (221 atoms): 248 to 1,446 s each on 16 vCPUs (AMD EPYC, Intel Xeon)."]}